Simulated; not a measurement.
{"formula": "ZrH2Te", "space_group": "R3m", "property": "refractive index and optical absorption", "method": {"name": "r²SCAN by independent particles, moved to HSE06's gap, without excitons, local fields, phonons or spin–orbit coupling", "program": "dft", "known_error": "In our tests on 54 crystals with direct gaps over 1.2 eV, it missed the refractive index measured below the gap by 3% on average, while Abbe numbers were about a quarter too high, and absorption near the edge was often only half the measured."}, "notes": ["If p, d or f levels of Te form a band edge, spin–orbit coupling mixes them, which can shrink the spread between polarisations.", "Coordinates of k are in the reciprocal axes of the conventional cell."], "caution": "Some of these results are doubtful; see the notes after them.", "structure": {"cell": {"a": 3.611, "c": 15.132}, "sites": [["Zr", "3a", 0, 0, 0], ["H", "3a", 0, 0, 0.318], ["H", "3a", 0, 0, 0.62], ["Te", "3a", 0, 0, 0.7996]], "relaxed_in": "r²SCAN", "starting_structure": "a calculated one from the Alexandria database"}, "values": {"refractive_index_at_long_wavelengths": 4.15, "electronic_permittivity": 17.3, "refractive_index_at_589_nm": 3.38, "refractive_index_at_589_nm_by_polarisation": {"across c": 3.17, "along c": 4.04}, "birefringence_at_long_wavelengths": 0.759, "birefringence_at_589_nm": 0.862, "abbe_number": null, "onset_of_direct_absorption_at_1_per_μm_eV": 1.13, "onset_above_band_gap_eV": 0.47, "onset_of_direct_absorption_at_10_per_μm_eV": 1.16, "direct_absorption_at_589_nm_per_μm": 41, "efficiency_of_an_ideal_solar_cell_0.5_μm_thick_by_direct_absorption_percent": 15.1}, "ground_state": {"method": "r²SCAN", "program": "dft", "energy_above_hull_meV_per_atom": 0, "magnetic_order": "none"}, "notes_on_the_results": {"notes": ["Every transition is moved up by 0.26 eV, which makes the least direct gap 1.13 eV, as in HSE06. The band gap in HSE06 is 0.66 eV, and without phonons nothing is absorbed between the two.", "The transition across r²SCAN's least direct gap, at a point near k = (0.06, 0, 0.63), is allowed: its Kane energy 2|p|²/m is 2.70 eV, as a mean over polarisations (4.1 across c and 0.00 along c).", "Some polarisation reaches 1 per μm at 1.13 eV, and at 1.28 eV all of them do, a spread of 0.15 eV. By axis, it is first reached at 1.13 eV across c and 1.28 eV along c.", "Up to 8 eV, the mean ε₂, smoothed by 0.1 eV, has peaks of 20 at 1.4 eV and 14 at 4.1 eV.", "Light of 589 nm lies above the direct gap, so the index there is the real part of a complex one, which we haven't tested and which can change fast with the wavelength. The mean index doesn't rise from 656 nm to 486, where it is 3.91 and 3.13, so it has no Abbe number.", "Sunlight (AM1.5G) offers 61.1 mA/cm² above the band gap of 0.66 eV, of which a film 500 nm thick on a mirror, with no reflection at its front, absorbs 43.5 by direct transitions. With only the radiative loss of a perfect absorber with that gap, a film's efficiency would be 15.1%. With so indirect a gap a real film also absorbs with a phonon's help, as silicon does, and could be far more efficient.", "Spin–orbit coupling, which is left out, narrows the least direct gap by 0.07 eV, and may move the onsets by as much.", "The onsets share the error of HSE06's gap. In our tests on 27 semiconductors to which it gave under 1 eV, HSE06 missed the measured gap by 0.2 eV on average.", "The remaining notes are on the crystal's structure and ground state.", "In r²SCAN, a gap as narrow as this crystal's is often half the real one, or less."]}, "run_times": {"this_property": ["HSE06 single point with band energies (4 atoms, 256 k-points, bands at 4 k-points): 14 s on 16 vCPUs (Intel Xeon).", "r²SCAN single point with independent-particle optics (4 atoms, 675 k-points, 33 bands, k·p interpolation between the k-points): 26 s on 4 vCPUs (Intel Xeon).", "r²SCAN single point with independent-particle optics (4 atoms, 675 k-points, 1 k-point for the optics, 12 empty bands): 13 s on 4 vCPUs (Intel Xeon).", "Together these used 6.3 vCPU-minutes."]}}